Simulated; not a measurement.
{"formula": "Mg2Ag5Ga5", "space_group": "C2/m", "property": "electric field gradients and quadrupole couplings", "method": {"name": "r²SCAN", "program": "dft", "known_error": "In our tests on 74 crystals, 83 quadrupole couplings of various elements lay typically 10% from the measured ones, and within 25% four times in five, though small ones can be far off."}, "notes": ["The gradients are for atoms at rest. Vzz is the tensor's principal value of largest size. A coupling is the size of eQVzz/h, for the isotope's tabulated quadrupole moment Q (Stone, IAEA, INDC(NDS)-0833, 2021). A site's number counts its element's sites in the structure's order."], "caution": "Some of these results are doubtful; see the notes after them.", "values": {"sites": {"Mg": {"Vzz_1e21_V_per_m2": -0.18, "asymmetry": 0.04, "isotope": "25Mg", "quadrupole_coupling_size_MHz": 0.886, "highest_NQR_line_MHz": 0.266}, "Ag1": {"Vzz_1e21_V_per_m2": 1.73, "asymmetry": 0.36}, "Ag2": {"Vzz_1e21_V_per_m2": -0.95, "asymmetry": 0.71}, "Ag3": {"Vzz_1e21_V_per_m2": -1.26, "asymmetry": 0.12}, "Ga1": {"Vzz_1e21_V_per_m2": 3.02, "asymmetry": 0.12, "Vzz_axis": "at 46° to its shortest bond (to Ag)", "isotope": "69Ga", "quadrupole_coupling_size_MHz": 12.5, "highest_NQR_line_MHz": 6.25}, "Ga2": {"Vzz_1e21_V_per_m2": 2.1, "asymmetry": 0.28, "Vzz_axis": "at 58° to its shortest bond (to Ag)", "isotope": "69Ga", "quadrupole_coupling_size_MHz": 8.67, "highest_NQR_line_MHz": 4.39}, "Ga3": {"Vzz_1e21_V_per_m2": 1.56, "asymmetry": 0.55, "Vzz_axis": "at 61° to its shortest bond (to Ag)", "isotope": "69Ga", "quadrupole_coupling_size_MHz": 6.46, "highest_NQR_line_MHz": 3.39}}}, "structure": {"cell": {"a": 12.198, "b": 4.112, "c": 9.18, "beta": 115.73}, "sites": [["Mg", "4i", 0.0808, 0, 0.7472], ["Ag", "2a", 0, 0, 0], ["Ag", "4i", 0.1659, 0, 0.5007], ["Ag", "4i", 0.2511, 0, 0.2419], ["Ga", "2d", 0, 0.5, 0.5], ["Ga", "4i", 0.3396, 0, 0.0036], ["Ga", "4i", 0.4076, 0, 0.745]], "relaxed_in": "r²SCAN", "starting_structure": "a calculated one from the Alexandria database"}, "ground_state": {"method": "r²SCAN", "program": "dft", "energy_above_hull_meV_per_atom": 60, "magnetic_order": "none"}, "notes_on_the_results": {"notes": ["At Ga1, a coarser mesh of k-points changes the gradient by 6%.", "At Ga3, a coarser mesh of k-points changes the gradient by 7%.", "By Löwdin's projections, Ga1's p orbital along the axis of Vzz holds 0.82 electrons, and the two across it 1.00 each on average; Ga2's p orbital along the axis of Vzz holds 0.75 electrons, and the two across it 0.88 each on average; Ga3's p orbital along the axis of Vzz holds 0.75 electrons, and the two across it 0.89 each on average. These counts move charge from anions to cations, so they compare only between sites with like neighbours, and to about 0.03 electron. In our tests an imbalance of under 0.2 electron followed the gradient poorly.", "At Mg, Ag1, Ag2 and Ag3, a coarser mesh of k-points may change the gradient by up to a quarter, or by 0.04 × 10²¹ V/m² where it is small."]}, "run_times": {"this_property": ["r²SCAN single point with electric field gradients, 2 runs (12 atoms): 10 s (480 k-points) and 21 s (972 k-points) on 16 vCPUs (AMD EPYC).", "r²SCAN single point (12 atoms, 480 k-points): 22 s on 16 vCPUs (AMD EPYC).", "Together these used 14 vCPU-minutes."]}}